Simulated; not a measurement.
{"formula": "CuGeAsS", "space_group": "R3m", "property": "point defect", "of": {"defect": "C on As's site"}, "method": {"name": "r²SCAN supercell at one k-point, searched from several starting structures in PBEsol, corrected for its size, and set against HSE06's band edges", "program": "VASP 6.6.1, with our DFT code for the band edges and the permittivity, and pydefect 0.10.1 for the correction", "known_error": "Twenty-four acceptors' levels were 0.26 eV from measured ones on average, and mostly too deep; formation energies were 0.5 eV off for Schottky and Frenkel pairs, nearly all in halides, and a like calculation of neutral oxygen vacancies was 0.8 eV off; those tests had no host whose gap r²SCAN closes."}, "notes": ["Charges from +1 to −1 were calculated, in a supercell of 48 atoms whose images lie 10.2 Å apart. There, at one mean-value k-point, away from Γ, VASP relaxed six defect structures with PBEsol, and then, with r²SCAN, the best at each charge that the defect held. A relaxation stops, often at its first step in the second functional, once it is predicted to gain under 4 meV more in the first or 8 meV in the second, and that gain is counted. One that runs out of steps may have up to 50 meV left. The size correction (after Kumagai and Oba) uses a static permittivity of 11.7 to 11.8 by axis, from our DFT code's perturbation theory with r²SCAN. That functional gives this crystal next to no gap, so the permittivity is a rough one, from a coarse k-mesh that avoids the points of high symmetry, and with the response to a field in HSE06.", "The remaining notes are on the crystal's structure and ground state.", "r²SCAN puts Cu's and Ag's filled d levels too high, so such a compound's gap is typically 0.6 to 1.1 eV too narrow, and can close."], "caution": "Some of these results are doubtful; see the notes after them.", "values": {"host_band_gap_eV": 0.39, "stable_charges": [0, -1], "transition_levels": [{"charges": "0/-1", "above_valence_band_eV": 0.07, "below_conduction_band_eV": 0.32, "kind": "shallow acceptor"}], "formation_energy_with_fermi_level_at_valence_band_top_eV": {"0": 2.36, "-1": 2.43}, "formation_energy_with_fermi_level_in_mid_gap_eV": 2.24, "growth_for_these_energies": {"favours_the_defect": "most", "chemical_potentials_from_elements_at_0_K_eV": {"C": 0.0, "As": -0.2}, "in_equilibrium_with": ["elemental C", "elemental Cu", "elemental Ge", "solid Cu₃GeS₄ from Alexandria"]}}, "structure": {"cell": {"a": 3.843, "c": 18.811}, "sites": [["Cu", "3a", 0, 0, 0], ["Ge", "3a", 0, 0, 0.4823], ["As", "3a", 0, 0, 0.8728], ["S", "3a", 0, 0, 0.3642]], "relaxed_in": "r²SCAN", "starting_structure": "a calculated one from the Alexandria database"}, "ground_state": {"method": "r²SCAN", "program": "our DFT code", "energy_above_hull_meV_per_atom": 0, "magnetic_order": "none"}, "notes_on_the_results": {"notes": ["Aligned by the mean electrostatic potential, HSE06's valence-band top lies 0.51 eV below r²SCAN's, and its conduction-band bottom 0.10 eV below r²SCAN's, whose bands overlap by 0.01 eV with the supercell's settings. Since its bands meet or nearly do, r²SCAN's edges needn't be the same states as HSE06's, so whatever rests on them is rough. Unless it is said below, a deep level stays put while those edges move, so its depth changes by that edge's shift.", "The level (0/−1) is shallow: no deeper state of its hole was found by a search that began in PBEsol, and a hydrogen-like model with a calculated band mass of 0.77 free-electron masses binds it by roughly 0.075 eV.", "At a charge of −1, it has 1 Cu at 1.99 Å and 3 Ge at 2.04 Å, where As had 1 Cu at 2.39 Å and 3 Ge at 2.47 Å, and lies 0.3 Å off the site.", "With so narrow a gap in r²SCAN the bands are far from parabolic, so the band mass is rough, and so is a shallow level's depth. Only the nearest neighbours are listed, so longer bonds may be left out."]}, "run_times": {"this_property": ["Our DFT code, r²SCAN single point, 2 runs (4 atoms): 3 s (108 k-points) and 12 s (2,916 k-points) on 4 vCPUs (AMD EPYC).", "Our DFT code, HSE06 single point with band energies, 3 runs (4 atoms, 196 k-points): from 29 s to 47 s (both of those: bands at 3 k-points) on 16 vCPUs (AMD EPYC), summing to 1.9 min.", "Our DFT code, HSE06 single point (4 atoms, 196 k-points): 29 s on 16 vCPUs (AMD EPYC).", "Our DFT code, r²SCAN single point with band energies (4 atoms, 256 k-points, bands at 4 k-points): 7 s on 4 vCPUs (AMD EPYC).", "Our DFT code, r²SCAN DFPT permittivity and Born charges with their ground state, stopped by an error (4 atoms, 108 k-points): 5 s on 16 vCPUs (AMD EPYC).", "Our DFT code, HSE06 DFPT permittivity and Born charges with their ground state (4 atoms, 108 k-points): 8.4 min on 16 vCPUs (AMD EPYC).", "Our DFT code, r²SCAN DFPT Γ-point phonons with their ground state (4 atoms, 108 k-points): 3.8 min on 4 vCPUs (AMD EPYC).", "pydefect, finite-size charge corrections, 5 runs: 1 to 2 s each on 4 vCPUs (AMD EPYC), summing to 8 s.", "Its runs, timed or not, include those on the perfect crystal, and any on an element, but not those behind its hull of competing phases."]}}